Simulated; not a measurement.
{"formula": "Mg3Ru2IrSn3", "space_group": "P-62m", "property": "Mössbauer parameters", "of": {"nucleus": "193Ir"}, "method": {"name": "r²SCAN", "program": "dft", "known_error": "These runs use's own PAW data, which differ from the ground state's."}, "notes": ["Spin–orbit coupling is left out, which can move the gradients at and beside Ir and Sn. In our tests it moved some heavy elements' by next to nothing, and Bi's in Bi₂Se₃ by over half."], "structure": {"cell": {"a": 7.477, "c": 3.251}, "sites": [["Mg", "3f", 0.2755, 0, 0], ["Ru", "2c", "1/3", "2/3", 0], ["Ir", "1b", 0, 0, 0.5], ["Sn", "3g", 0.6217, 0, 0.5]], "relaxed_in": "r²SCAN", "starting_structure": "a calculated one from the Alexandria database"}, "values": {"sites": {"Ir": {"isomer_shift_mm_per_s": 0.22, "quadrupole_splitting_mm_per_s": 2.76, "Vzz_1e21_V_per_m2": 17.9, "asymmetry": 0, "Vzz_axis": "along c"}}}, "ground_state": {"method": "r²SCAN", "program": "dft", "energy_above_hull_meV_per_atom": 113, "magnetic_order": "none"}, "notes_on_the_results": {"notes": ["The parameters are for atoms at rest. Velocities are for the γ ray of 73 keV. The splitting has the sign of eQVzz, for the ground level's tabulated quadrupole moment Q of +751 mb (Stone, IAEA, INDC(NDS)-0833, 2021).", "By Löwdin's projections in the DFT code, Ir's d orbitals hold 8.58 electrons, and dxy + dx²−y² − (dxz + dyz)/2 − dz² is +0.09, with z along the axis of Vzz. These counts move charge from anions to cations, so they compare only between sites with like neighbours, and to about 0.03 electron. A positive imbalance makes Vzz more positive, but uneven p orbitals, which aren't counted, often outweigh it.", "The isomer shift is against Ir metal, from the density at the nucleus by a straight line that is fitted to the measured shifts of 7 sites. So few sites make the known error itself unsure, and five of them are complex ions, which we calculated in salts of our own choice."]}, "run_times": {"this_property": ["r²SCAN single point with electric field gradients (9 atoms, 3,025 k-points): 67 s on 4 vCPUs (Intel Xeon).", "r²SCAN single point with electric field gradients on a coarser k-mesh as a check (9 atoms, 1,620 k-points): 56 s on 4 vCPUs (Intel Xeon).", "r²SCAN single point (9 atoms, 735 k-points): 74 s on 4 vCPUs (Intel Xeon).", "Together these used 13 vCPU-minutes."]}}